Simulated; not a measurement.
{"material": "amorphous Ga₀.₆Si₀.₄O₁.₀₃N₀.₄₄ on GaN", "family": "amorphous insulators on GaN and silicon carbide", "design": {"channel": "GaN", "host": "Ga", "guest": "Si", "share": 0.4, "nitrogen": 0.3}, "what": "one cell of amorphous Ga₀.₆Si₀.₄O₁.₀₃N₀.₄₄", "formula": "Ga30N22O52Si20", "method": "Quenched from the melt with the learned potential PET-MAD, which also gave the vibrations, and relaxed with its cell in r²SCAN (our DFT code). The gap with vibrations is from one snapshot, so its difference from the gap at rest is noisy. A gap is at Γ. It passes over one filled level for every 20 anions, and up to as many empty ones that are spread over fewer than ten atoms. The optical permittivity is from r²SCAN in VASP.", "check_against_measurements": {"summary": "Barriers for holes were compared with 18 photoemission values from three groups, mostly of simple oxides on GaN. A change of insulator within one group's values was 0.63 eV off, against 1.03 eV for predicting no change, but among the metal oxides alone it was hardly better than predicting no change. Barriers for electrons failed the same check (1.6 eV off, no better than no change), and oxynitrides, the interface's own dipole and the other properties are unchecked.", "properties": {"barrier for holes": {"bar": "missed, with an error in a change of 0.63 eV, where 0.5 was allowed and predicting no change gives 1.03", "least_change_taken_as_resolved": "0.65 eV"}}, "failed": {"barrier for electrons": "an error in a change of 1.63 eV, against a bar of 0.50 and 1.60 for predicting no change"}}, "known_limit": "Against 12 measured cases on GaN and SiC, ten of this method's conduction edges were within about 0.8 eV, as often high as low. MgO's was about 3 eV too low, and that of an oxide of Al and Ti 1.5 eV too high. So a change in the barrier for electrons between insulators was no better than predicting none.", "caveats": ["By our own rule, a cell is partly crystallised if its cations' strongest Bragg peak is over half a perfect crystal's. Glassy ones have 0.15 to 0.4 of it, and some lie between.", "The hybrid's gaps of these glasses can miss those of real films by about 2 eV either way. Silica's is 9.9 eV against a measured 8.9 (Afanas'ev and Stesmans, 2000), and MgO's barriers on GaN are 2.3 eV for holes and 0.1 for electrons, against a measured 1.2 and 2.8 (Supardan and colleagues, 2019)."], "quench_ps": 14.4, "partly_crystallised": false, "density_g_cm3": 3.967, "optical_permittivity_zz": 3.354, "gap_ev": {"r2scan": 2.707, "hse06": 3.704, "dielectric_dependent_pbe0": 4.882, "dielectric_dependent_pbe0_with_vibrations": 4.701}, "cations": {"Ga": {"anions_around": 4.1, "median_bond_angstrom": 1.906}, "Si": {"anions_around": 4.0, "median_bond_angstrom": 1.64}}, "largest_force_left_ev_angstrom": 0.031, "structure_from_learned_potential": {"lattice_angstrom": [[11.691, 0.0, 0.0], [0.0, 11.691, 0.0], [0.0, 0.0, 11.691]], "sites_fractional": [["O", 0.9264, 0.3563, 0.5766], ["Si", 0.0197, 0.4137, 0.1437], ["N", 0.1825, 0.7483, 0.1976], ["Si", 0.7992, 0.4629, 0.864], ["Si", 0.0855, 0.7125, 0.5804], ["Ga", 0.8221, 0.0499, 0.2623], ["Ga", 0.8529, 0.2516, 0.6924], ["O", 0.7729, 0.6889, 0.3794], ["O", 0.587, 0.3397, 0.2734], ["O", 0.1123, 0.5783, 0.5935], ["Ga", 0.5977, 0.8505, 0.5973], ["Ga", 0.342, 0.132, 0.7195], ["Si", 0.5653, 0.9547, 0.8708], ["Si", 0.8953, 0.8307, 0.7222], ["O", 0.7318, 0.4918, 0.9841], ["O", 0.9352, 0.5094, 0.1933], ["Ga", 0.5073, 0.4991, 0.2565], ["O", 0.7506, 0.9232, 0.1898], ["Ga", 0.545, 0.8375, 0.1247], ["O", 0.9854, 0.1603, 0.7363], ["O", 0.9301, 0.5124, 0.8801], ["Ga", 0.8994, 0.612, 0.3059], ["Ga", 0.3705, 0.1432, 0.2841], ["Si", 0.1785, 0.0475, 0.4102], ["Ga", 0.0015, 0.8718, 0.3567], ["Ga", 0.3166, 0.6806, 0.1239], ["Ga", 0.6732, 0.6068, 0.4741], ["Si", 0.4569, 0.5337, 0.9968], ["O", 0.5554, 0.6309, 0.0257], ["O", 0.7345, 0.4789, 0.5322], ["O", 0.9346, 0.5083, 0.428], ["O", 0.2313, 0.7907, 0.886], ["Ga", 0.6251, 0.0994, 0.6949], ["N", 0.8449, 0.1192, 0.9656], ["O", 0.6781, 0.7072, 0.6051], ["O", 0.0709, 0.0638, 0.5006], ["O", 0.9881, 0.9082, 0.8037], ["Ga", 0.159, 0.8826, 0.7651], ["N", 0.4002, 0.312, 0.5045], ["N", 0.1782, 0.3819, 0.4541], ["N", 0.5263, 0.5678, 0.4146], ["O", 0.6087, 0.9184, 0.7395], ["Ga", 0.0805, 0.0151, 0.1269], ["Ga", 0.7235, 0.2071, 0.9145], ["Si", 0.0512, 0.7535, 0.1284], ["Ga", 0.4821, 0.1876, 0.9241], ["N", 0.8651, 0.9537, 0.387], ["Si", 0.9428, 0.1781, 0.0547], ["O", 0.4144, 0.6286, 0.2311], ["O", 0.1405, 0.5868, 0.8481], ["O", 0.6202, 0.266, 0.4807], ["N", 0.4805, 0.1286, 0.6329], ["O", 0.8021, 0.3317, 0.3754], ["O", 0.5703, 0.6755, 0.7874], ["O", 0.3876, 0.9827, 0.2789], ["Ga", 0.96, 0.0642, 0.8641], ["O", 0.8348, 0.9101, 0.6341], ["Si", 0.0441, 0.5543, 0.9428], ["Ga", 0.2135, 0.1168, 0.9255], ["Si", 0.4767, 0.5724, 0.7638], ["O", 0.0068, 0.8785, 0.0746], ["N", 0.0766, 0.749, 0.4342], ["O", 0.1212, 0.3702, 0.2281], ["O", 0.7077, 0.151, 0.288], ["O", 0.6584, 0.5453, 0.2007], ["O", 0.7606, 0.7036, 0.0629], ["Ga", 0.4584, 0.457, 0.5089], ["O", 0.3469, 0.417, 0.2932], ["O", 0.9395, 0.3089, 0.0951], ["O", 0.4193, 0.1839, 0.1435], ["N", 0.7623, 0.1384, 0.6259], ["O", 0.1683, 0.5626, 0.3234], ["O", 0.302, 0.74, 0.3974], ["Si", 0.2621, 0.6491, 0.8701], ["O", 0.5978, 0.2636, 0.0038], ["N", 0.6513, 0.9409, 0.4766], ["N", 0.2, 0.038, 0.7676], ["Ga", 0.8404, 0.8153, 0.1273], ["Ga", 0.1068, 0.1093, 0.6475], ["O", 0.4253, 0.9527, 0.862], ["N", 0.9492, 0.7513, 0.2349], ["Ga", 0.3002, 0.8343, 0.5351], ["O", 0.4965, 0.5066, 0.6482], ["O", 0.3509, 0.6333, 0.7652], ["N", 0.0655, 0.1197, 0.9914], ["O", 0.4837, 0.4823, 0.8707], ["Si", 0.8409, 0.4149, 0.479], ["Ga", 0.2758, 0.9052, 0.2036], ["Ga", 0.0602, 0.455, 0.5231], ["O", 0.9709, 0.736, 0.656], ["Si", 0.7027, 0.6713, 0.7423], ["Ga", 0.524, 0.2951, 0.1366], ["Ga", 0.7241, 0.8469, 0.3543], ["Ga", 0.7965, 0.0157, 0.5269], ["N", 0.191, 0.7923, 0.6407], ["N", 0.7882, 0.3243, 0.8221], ["N", 0.386, 0.8266, 0.1007], ["Si", 0.6796, 0.2684, 0.3537], ["Ga", 0.3329, 0.8888, 0.9664], ["O", 0.9445, 0.1035, 0.177], ["N", 0.2449, 0.1734, 0.3778], ["Ga", 0.4626, 0.7119, 0.3597], ["N", 0.5666, 0.823, 0.288], ["N", 0.133, 0.9723, 0.2835], ["O", 0.0883, 0.4573, 0.0299], ["O", 0.488, 0.1208, 0.3964], ["O", 0.2285, 0.2126, 0.616], ["Ga", 0.5113, 0.9572, 0.3854], ["Si", 0.6838, 0.5891, 0.0733], ["O", 0.796, 0.7615, 0.7943], ["O", 0.4678, 0.4395, 0.0986], ["O", 0.7483, 0.5445, 0.762], ["Si", 0.2609, 0.2702, 0.4884], ["O", 0.4589, 0.8231, 0.5167], ["O", 0.2364, 0.9919, 0.0492], ["Si", 0.4973, 0.2043, 0.5103], ["Si", 0.1791, 0.6973, 0.3426], ["Si", 0.2131, 0.4285, 0.3178], ["O", 0.032, 0.6699, 0.0214], ["N", 0.3258, 0.598, 0.9905], ["O", 0.6046, 0.8941, 0.9886], ["O", 0.2738, 0.9751, 0.4809], ["N", 0.3384, 0.1996, 0.87], ["N", 0.6045, 0.1, 0.8587]]}, "structure_after_r2scan": {"lattice_angstrom": [[11.632, -0.173, 0.134], [-0.173, 11.929, -0.132], [0.134, -0.132, 11.449]], "sites_fractional": [["O", 0.9227, 0.3595, 0.5795], ["Si", 0.0293, 0.4199, 0.1477], ["N", 0.1723, 0.736, 0.1939], ["Si", 0.794, 0.4633, 0.8542], ["Si", 0.0765, 0.7093, 0.5809], ["Ga", 0.8238, 0.0447, 0.2643], ["Ga", 0.8552, 0.2485, 0.6909], ["O", 0.7737, 0.6897, 0.3808], ["O", 0.5985, 0.3362, 0.2778], ["O", 0.1106, 0.5811, 0.5944], ["Ga", 0.5904, 0.8442, 0.5986], ["Ga", 0.3453, 0.1364, 0.723], ["Si", 0.564, 0.9559, 0.873], ["Si", 0.8914, 0.8298, 0.7259], ["O", 0.7278, 0.4951, 0.978], ["O", 0.9531, 0.5167, 0.2059], ["Ga", 0.4999, 0.5153, 0.2531], ["O", 0.7518, 0.924, 0.1843], ["Ga", 0.5414, 0.832, 0.1228], ["O", 0.9865, 0.1598, 0.7381], ["O", 0.9272, 0.5092, 0.8678], ["Ga", 0.9148, 0.6233, 0.3214], ["Ga", 0.3797, 0.1434, 0.2776], ["Si", 0.186, 0.0439, 0.4106], ["Ga", 0.0002, 0.8697, 0.3548], ["Ga", 0.311, 0.6802, 0.1221], ["Ga", 0.6706, 0.6052, 0.4724], ["Si", 0.4484, 0.5317, 0.9922], ["O", 0.5488, 0.6278, 0.0234], ["O", 0.7293, 0.4781, 0.5224], ["O", 0.9392, 0.5097, 0.4356], ["O", 0.2289, 0.7866, 0.8829], ["Ga", 0.6227, 0.0989, 0.7], ["N", 0.8465, 0.1325, 0.9724], ["O", 0.6773, 0.7082, 0.6045], ["O", 0.0769, 0.0552, 0.5032], ["O", 0.9833, 0.909, 0.8093], ["Ga", 0.1525, 0.8828, 0.7679], ["N", 0.4044, 0.3079, 0.5044], ["N", 0.1809, 0.3767, 0.4584], ["N", 0.5228, 0.5747, 0.4122], ["O", 0.6094, 0.9223, 0.7381], ["Ga", 0.0828, 0.0099, 0.1258], ["Ga", 0.7242, 0.2117, 0.9179], ["Si", 0.0461, 0.7508, 0.1224], ["Ga", 0.4786, 0.1819, 0.9475], ["N", 0.8639, 0.949, 0.3871], ["Si", 0.9491, 0.1797, 0.0652], ["O", 0.4068, 0.6368, 0.233], ["O", 0.1375, 0.5856, 0.8398], ["O", 0.6294, 0.2627, 0.4857], ["N", 0.4829, 0.1304, 0.6345], ["O", 0.8123, 0.3277, 0.3741], ["O", 0.5659, 0.6718, 0.7888], ["O", 0.4007, 0.9889, 0.2635], ["Ga", 0.9577, 0.0677, 0.868], ["O", 0.8422, 0.9064, 0.6322], ["Si", 0.0383, 0.553, 0.9355], ["Ga", 0.2154, 0.1127, 0.9278], ["Si", 0.472, 0.57, 0.7566], ["O", 0.0128, 0.8749, 0.0685], ["N", 0.0588, 0.736, 0.4286], ["O", 0.1408, 0.3845, 0.2212], ["O", 0.7128, 0.1458, 0.2902], ["O", 0.6519, 0.5442, 0.1958], ["O", 0.7511, 0.7066, 0.0585], ["Ga", 0.4535, 0.4553, 0.4958], ["O", 0.3592, 0.4254, 0.3093], ["O", 0.9518, 0.3072, 0.1136], ["O", 0.4324, 0.1917, 0.1342], ["N", 0.7644, 0.1318, 0.6302], ["O", 0.1834, 0.5639, 0.3431], ["O", 0.2928, 0.7591, 0.3883], ["Si", 0.2593, 0.6481, 0.8646], ["O", 0.6006, 0.2785, 0.999], ["N", 0.6467, 0.9374, 0.4786], ["N", 0.2009, 0.0351, 0.7689], ["Ga", 0.8375, 0.8146, 0.1228], ["Ga", 0.1098, 0.1047, 0.6521], ["O", 0.4241, 0.9497, 0.8614], ["N", 0.9421, 0.7561, 0.2305], ["Ga", 0.2983, 0.84, 0.5364], ["O", 0.4974, 0.5063, 0.638], ["O", 0.3481, 0.6312, 0.7557], ["N", 0.067, 0.1167, 0.9955], ["O", 0.4744, 0.4806, 0.8628], ["Si", 0.8413, 0.4163, 0.479], ["Ga", 0.279, 0.9037, 0.2079], ["Ga", 0.0621, 0.4532, 0.5283], ["O", 0.9625, 0.7297, 0.6629], ["Si", 0.6991, 0.6709, 0.7421], ["Ga", 0.5345, 0.3122, 0.1377], ["Ga", 0.724, 0.842, 0.3558], ["Ga", 0.7952, 0.0098, 0.5314], ["N", 0.1779, 0.8001, 0.6337], ["N", 0.7834, 0.3255, 0.8164], ["N", 0.3804, 0.8237, 0.1003], ["Si", 0.6876, 0.2648, 0.354], ["Ga", 0.3294, 0.8854, 0.966], ["O", 0.9514, 0.1004, 0.1846], ["N", 0.2495, 0.1697, 0.3735], ["Ga", 0.4579, 0.7175, 0.3692], ["N", 0.5654, 0.8232, 0.2877], ["N", 0.138, 0.9649, 0.2845], ["O", 0.0829, 0.4604, 0.0222], ["O", 0.4938, 0.1243, 0.3929], ["O", 0.2301, 0.2097, 0.6178], ["Ga", 0.5235, 0.968, 0.3722], ["Si", 0.6776, 0.5908, 0.0674], ["O", 0.7872, 0.7649, 0.7992], ["O", 0.4574, 0.4417, 0.0976], ["O", 0.7459, 0.5472, 0.7553], ["Si", 0.2635, 0.2666, 0.4885], ["O", 0.4514, 0.7994, 0.531], ["O", 0.2387, 0.9916, 0.0491], ["Si", 0.5022, 0.2063, 0.5125], ["Si", 0.1742, 0.6965, 0.3403], ["Si", 0.2218, 0.434, 0.326], ["O", 0.02, 0.668, 0.0131], ["N", 0.3203, 0.5971, 0.9857], ["O", 0.6019, 0.8911, 0.9872], ["O", 0.2858, 0.9784, 0.4783], ["N", 0.3415, 0.1979, 0.8777], ["N", 0.6023, 0.0985, 0.8703]]}, "run_times": ["r²SCAN and HSE06 on the channel's crystal in our DFT code (4 atoms): 11 s on 16 vCPUs (Intel Xeon).", "melt, quench and vibrations of the glass with PET-MAD, 6 runs (124 atoms): 1,960 to 2,865 s each on 4 vCPUs (AMD EPYC).", "r²SCAN relaxation of the glass in our DFT code, 6 runs (124 atoms): 191 to 854 s each on 16 vCPUs (AMD EPYC, Intel Xeon).", "levels of the glass in our DFT code, once with HSE06 and twice with dielectric-dependent PBE0, 6 runs (124 atoms): 602 to 802 s each on 16 vCPUs (Intel Xeon).", "melt and quench of the insulator on the channel with PET-MAD, 10 runs (312 atoms): 718 to 1,757 s each on 16 vCPUs (AMD EPYC, Intel Xeon).", "r²SCAN relaxation of the stack in our DFT code, 10 runs (402 atoms): 691 to 1,181 s each on 16 vCPUs (AMD EPYC, Intel Xeon)."]}